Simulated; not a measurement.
{"formula": "Zn2Pt3O8", "space_group": "C2/m", "property": "Seebeck coefficient against doping and temperature", "of": {"carriers": "holes"}, "method": {"name": "Boltzmann equation at a constant relaxation time, on r²SCAN's bands with spin–orbit coupling", "program": "The DFT code and BoltzTraP2 26.3.1", "known_error": "In our only tests with gaps over 1 eV in r²SCAN, on three oxides and TiCoSb, whose gaps reach 2.2 eV, it fell short of all 14 measured coefficients, typically by a third."}, "notes": ["BoltzTraP2 interpolated the bands from 299 k-points that symmetry leaves distinct, and misses further points near the edges by about 1 meV.", "Each mass is that of one parabolic band with as many holes and the same conductivity or Seebeck coefficient.", "The values without an axis are for grains of all orientations side by side. In so low a symmetry the axes are the conductivity's principal ones, which are found anew at each doping and temperature.", "While one sign of carrier conducts, the coefficient depends on how the relaxation time changes with energy, and not on its length. The second set of values has scattering in proportion to the density of states, which in doped crystals missed measurements by more, nearly always falling short, and sometimes had the wrong sign.", "Doping only moves the Fermi level in the static crystal's bands, which is crude at 10²¹ per cm³. Phonon drag and polarons are left out, and whether the crystal can be so doped or so heated isn't calculated.", "The remaining notes are on the crystal's structure and ground state.", "The gap of an oxide of Zn, Cd, In or tetravalent Sn in r²SCAN is often half the real one."], "caution": "Some of these results are doubtful; see the notes after them.", "structure": {"cell": {"a": 9.559, "b": 6.022, "c": 5.319, "beta": 100.87}, "sites": [["Zn", "4i", 0.3056, 0, 0.9224], ["Pt", "2a", 0, 0, 0], ["Pt", "4h", 0, 0.2509, 0.5], ["O", "4i", 0.1049, 0, 0.3643], ["O", "4i", 0.3935, 0, 0.6225], ["O", "8j", 0.1224, 0.2273, 0.8569]], "relaxed_in": "r²SCAN", "starting_structure": "a calculated one from the Alexandria database"}, "values": {"net_doping_per_cm3": [1e+18, 1e+19, 1e+20, 1e+21], "seebeck_coefficient_microvolt_per_K": {"300 K": [606, 409, 225, 93], "600 K": [728, 530, 335, 159], "900 K": [780, 589, 392, 203]}, "seebeck_coefficient_with_scattering_by_density_of_states_microvolt_per_K": {"300 K": [519, 322, 134, 11], "600 K": [630, 432, 237, 69], "900 K": [694, 503, 307, 125]}, "seebeck_coefficient_by_axis_microvolt_per_K": {"best conducting": {"300 K": [595, 398, 211, 68], "600 K": [705, 507, 312, 138], "900 K": [766, 577, 380, 196]}, "second": {"300 K": [620, 424, 243, 114], "600 K": [748, 550, 355, 174], "900 K": [793, 599, 402, 208]}, "third": {"300 K": [618, 422, 240, 117], "600 K": [750, 552, 356, 176], "900 K": [788, 600, 402, 209]}}, "conductivity_over_relaxation_time_1e18_per_ohm_m_s": {"300 K": [0.014, 0.14, 1.3, 9.4], "600 K": [0.0089, 0.089, 0.87, 7.0], "900 K": [0.0063, 0.063, 0.62, 5.5]}, "conductivity_over_relaxation_time_by_axis_1e18_per_ohm_m_s": {"best conducting": {"300 K": [0.024, 0.24, 2.2, 13], "600 K": [0.013, 0.13, 1.3, 9.2], "900 K": [0.0085, 0.084, 0.83, 6.9]}, "second": {"300 K": [0.0094, 0.094, 0.91, 7.7], "600 K": [0.0071, 0.071, 0.7, 6.2], "900 K": [0.0054, 0.054, 0.53, 4.9]}, "third": {"300 K": [0.0089, 0.089, 0.86, 7.0], "600 K": [0.0067, 0.066, 0.65, 5.8], "900 K": [0.0051, 0.051, 0.5, 4.6]}}, "undoped_seebeck_coefficient_microvolt_per_K": {"900 K": -506}, "undoped_seebeck_coefficient_with_scattering_by_density_of_states_microvolt_per_K": {"900 K": -515}, "undoped_seebeck_coefficient_by_axis_microvolt_per_K": {"best conducting": {"900 K": -699}, "second": {"900 K": -190}, "third": {"900 K": -212}}, "undoped_conductivity_over_relaxation_time_1e18_per_ohm_m_s": {"900 K": 0.00089}, "undoped_conductivity_over_relaxation_time_by_axis_1e18_per_ohm_m_s": {"best conducting": {"900 K": 0.0016}, "second": {"900 K": 0.00054}, "third": {"900 K": 0.00049}}, "undoped_carriers_of_each_sign_per_cm3": {"900 K": 3.6e+16}, "fermi_level_below_the_valence_band_top_eV": {"300 K": [-0.11, -0.05, 0.01, 0.11], "600 K": [-0.31, -0.19, -0.07, 0.07], "900 K": [-0.53, -0.35, -0.17, 0.02]}, "conductivity_mass_in_electron_masses": {"300 K": [2.0, 2.0, 2.1, 3.0], "600 K": [3.1, 3.2, 3.2, 4.0], "900 K": [4.5, 4.5, 4.5, 5.2]}, "seebeck_mass_in_electron_masses": {"300 K": [2.4, 2.4, 2.6, 3.3], "600 K": [3.1, 3.1, 3.1, 3.3], "900 K": [3.3, 3.3, 3.3, 3.3]}, "highest_power_factor_over_relaxation_time_1e10_W_per_m_K2_s": {"300 K": 9.0, "600 K": 18, "900 K": 23}, "doping_at_that_power_factor_per_cm3": {"300 K": 5e+20, "600 K": 9e+20, "900 K": 1e+21}, "seebeck_coefficient_at_that_power_factor_microvolt_per_K": {"300 K": 128, "600 K": 169, "900 K": 203}, "gap_of_these_bands_eV": 1.56}, "ground_state": {"method": "r²SCAN", "program": "dft", "energy_above_hull_meV_per_atom": 40, "magnetic_order": "none"}, "notes_on_the_results": {"notes": ["The bands have a gap of 1.56 eV, against a gap of 1.50 eV without spin–orbit coupling.", "Within 0.3 eV of their top, the valence bands have maxima at the zone-boundary point k = (1, 0, 0) (one valley), at a point near k = (0.81, 0, 0.4) (2 valleys, 0.08 eV lower) and at a point near k = (1.03, 0, −0.19) (2 valleys, 0.28 eV lower). Here k is in the reciprocal axes of the conventional cell. Valleys with a barrier of under 15 meV between them count as one.", "The undoped values hang on the gap, and the coefficient above all on the assumption that electrons and holes have the same relaxation time. At 900 K they hold only for a perfect crystal, since a real one's defects can outnumber so few carriers. At 300 and 600 K the gap is too wide for the sums to give them.", "The highest power factor is sought among the dopings of 10¹⁷ to 10²¹ per cm³ that give the coefficient the carriers' own sign, and leave the Fermi level within 0.5 eV of the gap. At 900 K it is still rising at one of those limits."]}, "run_times": {"this_property": ["r²SCAN+SOC single point with band energies, 3 runs (13 atoms, 64 k-points): from 10 s (bands at 14 k-points) to 41 s (bands at 236 k-points) on 16 vCPUs (Intel Xeon), summing to 77 s.", "BoltzTraP2, band interpolation and Boltzmann transport (13 atoms, 10 bands, 299 irreducible k-points): 8 s on 4 vCPUs (AMD EPYC).", "BoltzTraP2, band interpolation and search for valleys (13 atoms, 10 bands, 299 irreducible k-points): 5 s on 4 vCPUs (AMD EPYC).", "Together these used 21 vCPU-minutes."]}}